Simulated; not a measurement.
{"formula": "Y4SeS3", "space_group": "Pm-3m", "property": "electric field gradients and quadrupole couplings", "method": {"name": "r²SCAN", "program": "dft", "known_error": "In our tests on 74 crystals, 83 quadrupole couplings of various elements lay typically 10% from the measured ones, and within 25% four times in five, though small ones can be far off."}, "notes": ["The gradients are for atoms at rest. Vzz is the tensor's principal value of largest size. A coupling is the size of eQVzz/h, for the isotope's tabulated quadrupole moment Q (Stone, IAEA, INDC(NDS)-0833, 2021). A site's number counts its element's sites in the structure's order."], "caution": "Some of these results are doubtful; see the notes after them.", "structure": {"cell": {"a": 5.589}, "sites": [["Y", "1a", 0, 0, 0], ["Y", "3c", 0, 0.5, 0.5], ["Se", "1b", 0.5, 0.5, 0.5], ["S", "3d", 0.5, 0, 0]], "relaxed_in": "r²SCAN", "starting_structure": "a calculated one from the Alexandria database"}, "values": {"sites": {"Y1": {"Vzz_1e21_V_per_m2": 0.0}, "Y2": {"Vzz_1e21_V_per_m2": -1.19, "asymmetry": 0.0}, "Se": {"Vzz_1e21_V_per_m2": 0.0}, "S": {"Vzz_1e21_V_per_m2": 0.06, "asymmetry": 0.0, "Vzz_axis": "along ⟨100⟩ (towards a neighbouring Y)", "isotope": "33S", "quadrupole_coupling_size_MHz": 0.099, "highest_NQR_line_MHz": 0.049}}}, "ground_state": {"method": "r²SCAN", "program": "dft", "energy_above_hull_meV_per_atom": 31, "magnetic_order": "none"}, "notes_on_the_results": {"notes": ["Among the atoms of S, Vzz lies along 3 different directions.", "By Löwdin's projections, S's p orbital along the axis of Vzz holds 1.58 electrons, and the two across it 1.58 each on average. These counts move charge from anions to cations, so they compare only between sites with like neighbours, and to about 0.03 electron. In our tests an imbalance of under 0.2 electron followed the gradient poorly.", "At Y2, a coarser mesh of k-points may change the gradient by up to a quarter, or by 0.04 × 10²¹ V/m² where it is small.", "The remaining notes are on the crystal's structure and ground state.", "The crystal lies 31 meV per atom above another structure of this formula, one from Alexandria in space group P6_3/mmc."]}, "run_times": {"this_property": ["r²SCAN single point with electric field gradients, 2 runs (8 atoms): 13 s (1,024 k-points) and 26 s (2,916 k-points) on 4 vCPUs (Intel Xeon).", "r²SCAN single point (8 atoms, 500 k-points): 13 s on 4 vCPUs (Intel Xeon).", "Together these used 3.5 vCPU-minutes."]}}